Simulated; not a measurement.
{"formula": "V2CoPd9", "space_group": "P4/mmm", "property": "plasma frequency and Fermi velocity", "method": {"name": "r²SCAN", "program": "The DFT code and BoltzTraP2 26.3.1", "known_error": "In our tests on 28 metals, its plasma frequencies missed the measured ones by 13% in the median and were mostly too high, most of all in the magnets Fe and FeSn, at 1.7 and 2.6 times the measured."}, "notes": ["The sums over the Fermi surface are at 300 K, without spin–orbit coupling. The plasma frequency is Drude's, unscreened. All electrons are taken to have one mean free path λ, which isn't calculated. Correlations that make electrons heavier are left out.", "These are the figures of the magnetic order that is given, and can change much with that order.", "The remaining notes are on the crystal's structure and ground state.", "r²SCAN puts the magnetic metals Cr, Fe and Co too low in energy beside many of their compounds, so one that has been made can seem unstable, most of all where that element is among its competing phases.", "r²SCAN can give a metal moments that are too large, or that the real one lacks, and can choose the wrong order."], "caution": "Some of these results are doubtful; see the notes after them.", "values": {"plasma_frequency_eV": 3.35, "rms_fermi_velocity_1e5_m_per_s": 2.51, "resistivity_times_mean_free_path_1e-16_ohm_m2": 12.2, "lowest_plasma_frequency_eV": 2.02, "highest_plasma_frequency_eV": 3.84, "resistivity_times_mean_free_path_along_best_axis_1e-16_ohm_m2": 9.44, "resistivity_times_mean_free_path_along_worst_axis_1e-16_ohm_m2": 29.0}, "structure": {"cell": {"a": 3.857, "c": 11.671}, "sites": [["V", "2g", 0, 0, 0.3276], ["Co", "1a", 0, 0, 0], ["Pd", "1c", 0.5, 0.5, 0], ["Pd", "2e", 0, 0.5, 0.5], ["Pd", "2h", 0.5, 0.5, 0.3343], ["Pd", "4i", 0, 0.5, 0.1682]], "relaxed_in": "r²SCAN", "starting_structure": "a calculated one from the Alexandria database"}, "ground_state": {"method": "r²SCAN", "program": "dft", "energy_above_hull_meV_per_atom": 23, "magnetic_order": "antiferromagnetic"}, "notes_on_the_results": {"notes": ["The plasma frequency is 3.84 eV in the ab plane and 2.02 along c, with a root mean square of 3.35. On their own k-mesh, these sums have 0.98 states per eV and atom at the Fermi level.", "The resistivity times λ is 9.44 × 10⁻¹⁶ Ω m² in the ab plane and 29.0 along c, with a harmonic mean of 12.2.", "A check of the slopes at some points suggests that the interpolation makes the plasma frequency about 3% too low."]}, "run_times": {"this_property": ["r²SCAN single point with band energies, 75 runs (24 atoms, 243 k-points, spin-polarised): from 65 s (bands at 191 k-points) to 4.5 min (bands at 160 k-points) on 16 vCPUs, summing to 3.4 h.", "BoltzTraP2, band interpolation and Boltzmann transport, 6 runs (24 atoms, 46 bands): from 7 s (30 irreducible k-points) to 80 s (2,669 irreducible k-points) on 4 vCPUs (AMD EPYC), summing to 2.1 min.", "BoltzTraP2, band interpolation and Boltzmann transport (24 atoms, 46 bands, 7,560 irreducible k-points): 6.2 min on 32 vCPUs (AMD EPYC).", "Together these used 57 vCPU-hours."]}}